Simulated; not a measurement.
{"formula": "Ti3MoAl", "space_group": "Cmcm", "property": "Bader charges", "method": {"name": "r²SCAN, with Bader's analysis of the density", "program": "our DFT code", "known_error": "In our tests on over 100 crystals, our DFT code's and VASP's mean charges of an element differed by 0.01 e in the median, and by about 0.3 e at most, in perchlorates, where our DFT code's match a calculation with all the electrons."}, "notes": ["Sites are numbered by element in the order of the structure's list, and are given only where an element's atoms differ by 0.05 e or more.", "A Bader charge is not an oxidation state: in a salt it's usually smaller, and in an alloy it also counts how the atoms share the space.", "Our own script averages the atoms' charges, and gives any maximum of the density on a bond between two like atoms of a non-metal or metalloid to those atoms.", "Electrons between the atoms, as in an electride, count as an atom's unless the density has a maximum there."], "values": {"mean_charges_e": {"Ti": 0.76, "Mo": -1.57, "Al": -0.72}, "charges_of_unlike_sites_e": {"Ti1": 0.48, "Ti2": 1.07, "Ti3": 0.73}, "mean_basin_volumes_Å3": {"Ti": 12.9, "Mo": 23.9, "Al": 18.1}}, "structure": {"cell": {"a": 4.386, "b": 16.717, "c": 4.406}, "sites": [["Ti", "4c", 0, 0.0543, 0.25], ["Ti", "4c", 0, 0.2496, 0.25], ["Ti", "4c", 0, 0.4458, 0.25], ["Mo", "4c", 0, 0.6543, 0.25], ["Al", "4c", 0, 0.846, 0.25]], "relaxed_in": "r²SCAN", "starting_structure": "a calculated one from the Alexandria database"}, "ground_state": {"method": "r²SCAN", "program": "our DFT code", "energy_above_hull_meV_per_atom": 24, "magnetic_order": "none"}, "run_times": {"this_property": ["Our DFT code, r²SCAN single point with Bader charges (10 atoms, 540 k-points): 55 s on 4 vCPUs (AMD EPYC)."]}}